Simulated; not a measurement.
{"series": "CH2C(O)CHC(CH)O* → CH2C(O)CHC(C)O* + H*, on the clean faces of conductors", "what_changes": "the face", "about": "These values are gathered from the members' own records, and the series may have further members that aren't given here. A pair of members is compared in the methods that have both. The methods disagree on it if two put it in opposite orders, each by more than any stated margin, and it's otherwise too close to tell if one is within that margin. Signs are counted likewise. A percentage is null where the mean size is within the margin. Agreement between methods doesn't show that they're right.", "quantities": [{"quantity": "the reaction's energy, in eV", "methods_and_checks": ["Plane-wave PAW DFT. rev-vdW-DF2 made the structures and vibrations, from starts that learned potentials proposed, and r²SCAN+rVV10, optB88-vdW and RPBE are single points on those structures. optB88-vdW is close kin to rev-vdW-DF2, so their agreement shows little, and RPBE has no dispersion, so it binds large fragments too weakly. A star marks what is adsorbed. Each fragment is alone in its cell on a clean face, where a film that grows is crowded and rough. Energies are electronic, with no zero-point energy unless they say so. Against 9 binding energies of H, O and small molecules on Ru, Rh and Ir, derived from measurements, the mean absolute error was 0.33 eV (29% of the mean size) in rev-vdW-DF2, 0.49 (43%) in r²SCAN+rVV10, 0.33 (29%) in optB88-vdW and 0.29 (25%) in RPBE. In rev-vdW-DF2, all of them were too strong. RPBE's error is mostly that of NH₃ and two alkanes, which it binds too weakly or not at all. In rev-vdW-DF2, 7 differences between them of over 0.2 eV (0.61 on average) were 25% off, and 100% had the right sign. So rev-vdW-DF2 missed our pass mark (0.2 eV and 25%, with differences under 50% off and 85% right in sign). Trends between faces are barely tested. No measured case had a halogen, a precursor or a large ligand, or was on Mo or a compound."], "members": [{"member": "Co(0001)", "note": "CH2C(O)CHC(CH)O* changes the cell's moment by -1.7 μB in rev-vdW-DF2, but by +0.5 in r²SCAN+rVV10, so their magnetic states may differ. CH2C(O)CHC(C)O* changes the cell's moment by -2.6 μB in rev-vdW-DF2, but by -0.3 in r²SCAN+rVV10, so their magnetic states may differ.", "rev-vdW-DF2": 0.07, "r²SCAN+rVV10": 0.25, "optB88-vdW": 0.12, "RPBE": 0.15}, {"member": "Mo(111)", "rev-vdW-DF2": -0.79, "r²SCAN+rVV10": -0.91, "optB88-vdW": -0.64, "RPBE": -0.56}, {"member": "Mo(321)", "rev-vdW-DF2": -0.62, "r²SCAN+rVV10": -0.69, "optB88-vdW": -0.65, "RPBE": -0.66}, {"member": "Rh(100)", "rev-vdW-DF2": -0.04, "r²SCAN+rVV10": -0.04, "optB88-vdW": 0.03, "RPBE": -0.2}, {"member": "Rh(211)", "rev-vdW-DF2": -0.25, "r²SCAN+rVV10": -0.29, "optB88-vdW": -0.18, "RPBE": -0.32}, {"member": "Ru(0001)", "rev-vdW-DF2": -0.2, "r²SCAN+rVV10": -0.29, "optB88-vdW": -0.16, "RPBE": -0.2}, {"member": "Ru(10-11)", "rev-vdW-DF2": -0.41, "r²SCAN+rVV10": -0.53, "optB88-vdW": -0.31, "RPBE": -0.37}], "agreement": {"margin": 0.05, "all methods but RPBE": {"on_each_member's_sign": {"agree": 6, "disagree": 0, "too_close_to_tell": 1}, "on_each_pair's_order": {"agree": 19, "disagree": 0, "too_close_to_tell": 2}}, "all methods": {"on_each_member's_sign": {"agree": 6, "disagree": 0, "too_close_to_tell": 1}, "on_each_pair's_order": {"agree": 17, "disagree": 1, "too_close_to_tell": 3}}, "r²SCAN+rVV10 against rev-vdW-DF2": {"on_each_member's_sign": {"agree": 6, "disagree": 0, "too_close_to_tell": 1}, "on_each_pair's_order": {"agree": 20, "disagree": 0, "too_close_to_tell": 1}, "mean_difference": -0.0371, "mean_absolute_difference_as_percent_of_the_mean_size": 26.1, "mean_absolute_difference_in_changes_between_members_as_percent_of_their_mean_size": 30.1}, "optB88-vdW against rev-vdW-DF2": {"on_each_member's_sign": {"agree": 6, "disagree": 0, "too_close_to_tell": 1}, "on_each_pair's_order": {"agree": 19, "disagree": 0, "too_close_to_tell": 2}, "mean_difference": 0.0643, "mean_absolute_difference_as_percent_of_the_mean_size": 21.4, "mean_absolute_difference_in_changes_between_members_as_percent_of_their_mean_size": 17.2}, "RPBE against rev-vdW-DF2": {"on_each_member's_sign": {"agree": 6, "disagree": 0, "too_close_to_tell": 1}, "on_each_pair's_order": {"agree": 17, "disagree": 1, "too_close_to_tell": 3}, "mean_difference": 0.0114, "mean_absolute_difference_as_percent_of_the_mean_size": 26.1, "mean_absolute_difference_in_changes_between_members_as_percent_of_their_mean_size": 39.2}}}, {"quantity": "the barrier, as the rise from the reactants to the highest of them, the top and the products, in eV", "methods_and_checks": ["Plane-wave PAW DFT. rev-vdW-DF2 made the structures and vibrations, from starts that learned potentials proposed, and r²SCAN+rVV10, optB88-vdW and RPBE are single points on those structures. optB88-vdW is close kin to rev-vdW-DF2, so their agreement shows little, and RPBE has no dispersion, so it binds large fragments too weakly. A star marks what is adsorbed. Each fragment is alone in its cell on a clean face, where a film that grows is crowded and rough. Energies are electronic, with no zero-point energy unless they say so. Against 15 barriers of small molecules on Ru, Rh, Ir and NiAl, derived from measurements (three are those of functionals that match molecular beams, one of them RPBE), the mean absolute error was 0.41 eV (46% of the mean size) in rev-vdW-DF2, 0.50 (55%) in r²SCAN+rVV10, 0.35 (39%) in optB88-vdW and 0.16 (18%) in RPBE. On average rev-vdW-DF2 put the 7 from the gas 0.56 eV (77%) too low, the 5 splittings on the surface 0.29 eV (31%) too low and the 3 recombinations 0.28 eV (22%) too high. In rev-vdW-DF2, 29 differences between them of over 0.2 eV (0.87 on average) were 58% off, and 86% had the right sign. So rev-vdW-DF2 missed our pass mark (0.2 eV and 25%, with differences under 50% off and 85% right in sign). RPBE met it. Trends between faces are barely tested. No measured case had a halogen, a precursor or a large ligand, or was on Mo or a silicide."], "members": [{"member": "Co(0001)", "note": "CH2C(O)CHC(CH)O* changes the cell's moment by -1.7 μB in rev-vdW-DF2, but by +0.5 in r²SCAN+rVV10, so their magnetic states may differ. CH2C(O)CHC(C)O* changes the cell's moment by -2.6 μB in rev-vdW-DF2, but by -0.3 in r²SCAN+rVV10, so their magnetic states may differ. The top changes the cell's moment by -2.7 μB in rev-vdW-DF2, but by -0.2 in r²SCAN+rVV10, so their magnetic states may differ.", "rev-vdW-DF2": 0.61, "r²SCAN+rVV10": 0.79, "optB88-vdW": 0.66, "RPBE": 0.7}, {"member": "Mo(111)", "rev-vdW-DF2": 0.28, "r²SCAN+rVV10": 0.26, "optB88-vdW": 0.46, "RPBE": 0.54}, {"member": "Mo(321)", "rev-vdW-DF2": 0.3, "r²SCAN+rVV10": 0.31, "optB88-vdW": 0.33, "RPBE": 0.32}, {"member": "Rh(100)", "rev-vdW-DF2": 0.64, "r²SCAN+rVV10": 0.69, "optB88-vdW": 0.71, "RPBE": 0.48}, {"member": "Rh(211)", "rev-vdW-DF2": 0.59, "r²SCAN+rVV10": 0.62, "optB88-vdW": 0.69, "RPBE": 0.57}, {"member": "Ru(0001)", "rev-vdW-DF2": 0.45, "r²SCAN+rVV10": 0.41, "optB88-vdW": 0.5, "RPBE": 0.45}, {"member": "Ru(10-11)", "rev-vdW-DF2": 0.46, "r²SCAN+rVV10": 0.46, "optB88-vdW": 0.49, "RPBE": 0.21}], "agreement": {"margin": 0.05, "all methods but RPBE": {"on_each_member's_sign": {"agree": 7, "disagree": 0}, "on_each_pair's_order": {"agree": 14, "disagree": 0, "too_close_to_tell": 7}}, "all methods": {"on_each_member's_sign": {"agree": 7, "disagree": 0}, "on_each_pair's_order": {"agree": 10, "disagree": 5, "too_close_to_tell": 6}}, "r²SCAN+rVV10 against rev-vdW-DF2": {"on_each_member's_sign": {"agree": 7, "disagree": 0}, "on_each_pair's_order": {"agree": 16, "disagree": 0, "too_close_to_tell": 5}, "mean_difference": 0.03, "mean_absolute_difference_as_percent_of_the_mean_size": 9.9, "mean_absolute_difference_in_changes_between_members_as_percent_of_their_mean_size": 45.1}, "optB88-vdW against rev-vdW-DF2": {"on_each_member's_sign": {"agree": 7, "disagree": 0}, "on_each_pair's_order": {"agree": 14, "disagree": 0, "too_close_to_tell": 7}, "mean_difference": 0.0729, "mean_absolute_difference_as_percent_of_the_mean_size": 15.3, "mean_absolute_difference_in_changes_between_members_as_percent_of_their_mean_size": 33.2}, "RPBE against rev-vdW-DF2": {"on_each_member's_sign": {"agree": 7, "disagree": 0}, "on_each_pair's_order": {"agree": 10, "disagree": 4, "too_close_to_tell": 7}, "mean_difference": -0.00857, "mean_absolute_difference_as_percent_of_the_mean_size": 24.0, "mean_absolute_difference_in_changes_between_members_as_percent_of_their_mean_size": 112.5}}}]}